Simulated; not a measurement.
{"formula": "Sr2NbWO6", "space_group": "Fm-3m", "property": "a calculation that gave no result", "of": {"calculation": "magnetocrystalline anisotropy", "settings": {"functional": "r2SCAN", "self-consistent": false}}, "method": {"name": "magnetocrystalline anisotropy, for the crystal as relaxed in r²SCAN+U (U = 3 eV on W)", "program": "dft"}, "notes": ["The remaining notes are on the crystal's structure and ground state.", "The gap in r²SCAN+U may be too narrow, but a U on Mo or W can also open a gap in a crystal that is really a metal.", "The magnetic orders were compared without spin–orbit coupling, which is strong on W, and can change which is lowest.", "r²SCAN+U can choose the wrong magnetic order, or give one to a crystal that really has none."], "caution": "The crystal's structure or ground state is in some doubt; see the notes after the results.", "structure": {"cell": {"a": 8.089}, "sites": [["Sr", "8c", 0.25, 0.25, 0.25], ["Nb", "4a", 0, 0, 0], ["W", "4b", 0.5, 0.5, 0.5], ["O", "24e", 0.2448, 0, 0]], "relaxed_in": "r²SCAN+U (U = 3 eV on W)", "starting_structure": "a calculated one from the Materials Project"}, "ground_state": {"method": "r²SCAN+U", "program": "dft", "energy_above_hull_meV_per_atom": 69, "magnetic_order": "antiferromagnetic"}, "notes_on_the_results": {"notes": ["The anisotropy is not settled, since r²SCAN loses the gap that the crystal has in its ground state; and since the spins' response to spin–orbit coupling could not be solved in second variation. The finest k-mesh has 245 points, with a smearing of 0.1 eV.", "The remaining notes are on the crystal's structure and ground state.", "The lowest calculated mixture of competing phases rests on the fitted energy of W, with which that metal's compounds are usually off by 0.1 eV for each of its atoms, and seldom by over 0.3. Alloys and other metal-rich compounds of W are left out in r²SCAN+U, and one of them might lower the mixture."]}, "run_times": {"this_calculation": ["r²SCAN single point with force-theorem magnetic anisotropy, stopped by an error (20 atoms, 64 k-points, spin-polarised): 41 s on 16 vCPUs (AMD EPYC).", "r²SCAN single point, 2 runs (20 atoms, 64 k-points, spin-polarised): 45 to 52 s each on 4 vCPUs (AMD EPYC).", "r²SCAN single point, 2 runs (20 atoms, 245 k-points, spin-polarised): 32 to 33 s each on 16 vCPUs (AMD EPYC).", "pymatgen, Ewald sums of magnetic dipoles: 1 s on 4 vCPUs (AMD EPYC).", "Together these used 35 vCPU-minutes."]}}